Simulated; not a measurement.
{"formula": "Co(SO4)2", "space_group": "P1", "property": "refractive index and optical absorption", "method": {"name": "r²SCAN+U by independent particles, moved to HSE06's gap, without excitons, local fields, phonons or spin–orbit coupling", "program": "dft", "known_error": "We have no test on magnets, and in our tests on 54 other crystals with direct gaps over 1.2 eV, it missed the refractive index measured below the gap by 3% on average."}, "notes": ["HSE06 can hold up moments and open a false gap in a compound that is really a metal, as many with one d electron or a mixed valence are.", "The onsets share the error of HSE06's gap. In our tests on 44 magnetic insulators of 3d metals, HSE06 missed the measured gap, mostly an edge of absorption, by 0.7 eV on average, and was usually too wide.", "Coordinates of k are in the reciprocal axes of the conventional cell.", "The remaining notes are on the crystal's structure and ground state.", "In our tests on oxides, the gap in r²SCAN with a U missed measured ones by 0.5 eV on average, and was about as often too wide as too narrow.", "r²SCAN+U can choose the wrong magnetic order, or give one to a crystal that really has none.", "With a U, an order of the d orbitals can distort a crystal far more than it really does."], "caution": "Some of these results are doubtful; see the notes after them.", "structure": {"cell": {"a": 7.982, "b": 8.011, "c": 8.853, "alpha": 116.29, "beta": 91.6, "gamma": 117.8}, "sites": [["Co", "1a", 0, 0, 0], ["Co", "1a", 0.2103, 0.3986, 0.5931], ["Co", "1a", 0.6797, 0.3714, 0.0879], ["S", "1a", 0.0875, 0.4833, 0.2812], ["S", "1a", 0.3049, 0.1728, 0.786], ["S", "1a", 0.3869, 0.1786, 0.2839], ["S", "1a", 0.5907, 0.9001, 0.7949], ["S", "1a", 0.7979, 0.8998, 0.2808], ["S", "1a", 0.8982, 0.4886, 0.7999], ["O", "1a", 0.0874, 0.5407, 0.7602], ["O", "1a", 0.1119, 0.3033, 0.1462], ["O", "1a", 0.1522, 0.5187, 0.4553], ["O", "1a", 0.1865, 0.0009, 0.1571], ["O", "1a", 0.1883, 0.0408, 0.8604], ["O", "1a", 0.1909, 0.673, 0.2664], ["O", "1a", 0.2118, 0.2799, 0.754], ["O", "1a", 0.3226, 0.034, 0.6194], ["O", "1a", 0.3555, 0.3042, 0.4566], ["O", "1a", 0.4707, 0.6747, 0.761], ["O", "1a", 0.4907, 0.3423, 0.229], ["O", "1a", 0.5011, 0.0954, 0.3124], ["O", "1a", 0.5063, 0.3521, 0.9174], ["O", "1a", 0.5437, 0.9168, 0.6413], ["O", "1a", 0.5532, 0.0444, 0.9465], ["O", "1a", 0.5945, 0.8061, 0.3009], ["O", "1a", 0.7273, 0.2895, 0.6457], ["O", "1a", 0.7961, 0.9316, 0.1301], ["O", "1a", 0.803, 0.9739, 0.8313], ["O", "1a", 0.8208, 0.7133, 0.2462], ["O", "1a", 0.8673, 0.3917, 0.2412], ["O", "1a", 0.8721, 0.6741, 0.8494], ["O", "1a", 0.8854, 0.4295, 0.9372], ["O", "1a", 0.9455, 0.0999, 0.4414]], "relaxed_in": "r²SCAN+U (U = 2.3 eV on Co)", "starting_structure": "a calculated one from the Materials Project"}, "values": {"refractive_index_at_long_wavelengths": 2.33, "electronic_permittivity": 5.45, "refractive_index_at_589_nm": 2.26, "refractive_index_at_589_nm_by_polarisation": {"at 18° from b": 1.83, "at 64° from a": 2.02, "at 36° from a": 2.82}, "birefringence_at_long_wavelengths": 0.539, "birefringence_at_589_nm": 0.99, "abbe_number": null, "onset_of_direct_absorption_at_1_per_μm_eV": 1.14, "onset_above_band_gap_eV": 0.0, "onset_of_direct_absorption_at_10_per_μm_eV": 1.15, "direct_absorption_at_589_nm_per_μm": 18, "efficiency_of_an_ideal_solar_cell_0.5_μm_thick_by_direct_absorption_percent": 33.3}, "ground_state": {"method": "r²SCAN+U", "program": "dft", "energy_above_hull_meV_per_atom": 141, "magnetic_order": "ferrimagnetic", "kind_of_order_is_decided_in_this_method": false}, "notes_on_the_results": {"notes": ["Every transition is moved up by 0.80 eV, which makes the least direct gap 1.14 eV, as in HSE06. That is also its band gap, to within 0.02 eV.", "The transition across r²SCAN+U's least direct gap, at a point near k = (0.1, 0.38, −0.11), is weak: its Kane energy 2|p|²/m is 0.04 eV, as a mean over polarisations. No transition at that point up to 3.0 eV higher has a mean Kane energy of 1 eV. But absorption is strong just above that gap, so the transition across the least direct gap doesn't describe the edge.", "The polarisations' onsets lie close together: their spread, from where one reaches 1 per μm to where all do, is 0.01 eV.", "Up to 8 eV, the mean ε₂, smoothed by 0.1 eV, has peaks of 5.2 at 1.5 eV, 4.2 at 2.2 eV and 1.3 at 4.8 eV.", "Light of 589 nm lies above the direct gap, so the index there is the real part of a complex one, which we haven't tested and which can change fast with the wavelength. The mean index doesn't rise from 656 nm to 486, where it is 1.90 and 1.70, so it has no Abbe number.", "Sunlight (AM1.5G) offers 43.2 mA/cm² above the band gap of 1.13 eV, of which a film 500 nm thick on a mirror, with no reflection at its front, absorbs 43.0. With only the radiative loss of a perfect absorber with that gap, a film's efficiency would be 33.3%. That is as uncertain as the absorption near the edge.", "The shift exceeds the gap that it corrects, so the strength of the absorption near the edge is uncertain. Where that absorption is strong, the index is uncertain too, even at long wavelengths. In a magnet one shift for all transitions is crude, and those within an ion's own shell, which colour many such crystals, are missing.", "The remaining notes are on the crystal's structure and ground state.", "The crystal's relaxation began in space group R3 with 33 atoms in the primitive cell, and didn't keep that symmetry.", "The magnetic order is undecided, since the lowest states are too close to rank with confidence."]}, "run_times": {"this_property": ["HSE06 single point with band energies (33 atoms, 3×3×3 k-mesh, bands at 11 k-points, spin-polarised): 4.0 min on 32 vCPUs (Intel Xeon).", "r²SCAN+U single point with independent-particle optics (33 atoms, 120 k-points, 60-point k-mesh for the optics, 228 bands, k·p interpolation between the k-points, spin-polarised): 10 min on 16 vCPUs (Intel Xeon).", "r²SCAN+U single point with independent-particle optics (33 atoms, 120 k-points, 1 k-point for the optics, 53 empty bands, spin-polarised): 14 min on 16 vCPUs (Intel Xeon).", "Together these used 8.6 vCPU-hours."]}}